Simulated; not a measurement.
{"formula": "Y2ZnTiO6", "space_group": "P2_1/c", "property": "Seebeck coefficient against doping and temperature", "of": {"carriers": "holes"}, "method": {"name": "Boltzmann equation at a constant relaxation time, on HSE06's bands with spin–orbit coupling, as our own script fitted them to its levels and r²SCAN's", "program": "The DFT code and BoltzTraP2 26.3.1", "known_error": "In our only tests with gaps over 1 eV in r²SCAN, on three oxides and TiCoSb, whose gaps reach 2.2 eV, it fell short of all 14 measured coefficients, typically by a third."}, "notes": ["BoltzTraP2 interpolated the bands from 347 k-points that symmetry leaves distinct, and misses further points near the edges by about 3 meV.", "Each mass is that of one parabolic band with as many holes and the same conductivity or Seebeck coefficient.", "The values without an axis are for grains of all orientations side by side. In so low a symmetry the axes are the conductivity's principal ones, which are found anew at each doping and temperature.", "While one sign of carrier conducts, the coefficient depends on how the relaxation time changes with energy, and not on its length. The second set of values has scattering in proportion to the density of states, which in doped crystals missed measurements by more, nearly always falling short, and sometimes had the wrong sign.", "Doping only moves the Fermi level in the static crystal's bands, which is crude at 10²¹ per cm³. Phonon drag and polarons are left out, and whether the crystal can be so doped or so heated isn't calculated.", "The remaining notes are on the crystal's structure and ground state.", "In a wide-gap oxide of Ti, V, Nb, Ta, Mo or W, the gap in r²SCAN is typically 0 to 15% below the measured edge of absorption, by our tests."], "caution": "Some of these results are doubtful; see the notes after them.", "values": {"net_doping_per_cm3": [1e+18, 1e+19, 1e+20, 1e+21], "seebeck_coefficient_microvolt_per_K": {"300 K": [786, 588, 390, 197], "600 K": [846, 648, 450, 252], "900 K": [876, 678, 479, 281]}, "seebeck_coefficient_with_scattering_by_density_of_states_microvolt_per_K": {"300 K": [715, 517, 323, 157], "600 K": [821, 623, 425, 233], "900 K": [867, 668, 470, 274]}, "seebeck_coefficient_by_axis_microvolt_per_K": {"best conducting": {"300 K": [781, 583, 385, 193], "600 K": [843, 645, 447, 249], "900 K": [873, 675, 477, 278]}, "second": {"300 K": [797, 599, 401, 207], "600 K": [848, 650, 451, 252], "900 K": [876, 677, 479, 280]}, "third": {"300 K": [783, 584, 386, 190], "600 K": [854, 656, 457, 261], "900 K": [886, 688, 490, 292]}}, "conductivity_over_relaxation_time_1e18_per_ohm_m_s": {"300 K": [0.0089, 0.089, 0.89, 8.2], "600 K": [0.0065, 0.065, 0.65, 6.2], "900 K": [0.0053, 0.053, 0.53, 5.1]}, "conductivity_over_relaxation_time_by_axis_1e18_per_ohm_m_s": {"best conducting": {"300 K": [0.014, 0.14, 1.4, 13], "600 K": [0.01, 0.1, 1.0, 9.7], "900 K": [0.0081, 0.081, 0.81, 7.8]}, "second": {"300 K": [0.0084, 0.084, 0.83, 7.9], "600 K": [0.0064, 0.064, 0.64, 6.2], "900 K": [0.0052, 0.052, 0.52, 5.0]}, "third": {"300 K": [0.0041, 0.041, 0.4, 3.7], "600 K": [0.003, 0.03, 0.3, 2.9], "900 K": [0.0025, 0.025, 0.25, 2.5]}}, "fermi_level_below_the_valence_band_top_eV": {"300 K": [-0.17, -0.11, -0.05, 0.01], "600 K": [-0.4, -0.28, -0.17, -0.04], "900 K": [-0.65, -0.47, -0.29, -0.11]}, "conductivity_mass_in_electron_masses": {"300 K": [3.2, 3.2, 3.2, 3.4], "600 K": [4.3, 4.3, 4.3, 4.5], "900 K": [5.3, 5.3, 5.3, 5.5]}, "seebeck_mass_in_electron_masses": {"300 K": [9.7, 9.7, 9.7, 9.4], "600 K": [7.7, 7.7, 7.7, 7.4], "900 K": [6.5, 6.5, 6.4, 6.3]}, "highest_power_factor_over_relaxation_time_1e10_W_per_m_K2_s": {"300 K": 32, "600 K": 40, "900 K": 40}, "doping_at_that_power_factor_per_cm3": {"300 K": 1e+21, "600 K": 1e+21, "900 K": 1e+21}, "seebeck_coefficient_at_that_power_factor_microvolt_per_K": {"300 K": 197, "600 K": 252, "900 K": 281}, "gap_of_these_bands_eV": 4.81}, "structure": {"cell": {"a": 5.293, "b": 5.632, "c": 9.241, "beta": 124.3}, "sites": [["Y", "4e", 0.2281, 0.0705, 0.7477], ["Zn", "2a", 0, 0, 0], ["Ti", "2d", 0.5, 0, 0.5], ["O", "4e", 0.1444, 0.1843, 0.4441], ["O", "4e", 0.256, 0.7053, 0.4364], ["O", "4e", 0.3753, 0.0446, 0.258]], "relaxed_in": "r²SCAN", "starting_structure": "a calculated one from the Open Quantum Materials Database"}, "ground_state": {"method": "r²SCAN", "program": "dft", "energy_above_hull_meV_per_atom": 24, "magnetic_order": "none"}, "notes_on_the_results": {"notes": ["The bands are r²SCAN's, corrected by a fit to HSE06's own levels at 41 k-points. Near the edges the fit misses a point that is left out of it by about 6 meV, on average.", "The bands have a gap of 4.81 eV, against a gap of 3.48 eV in r²SCAN with spin–orbit coupling.", "Within 0.3 eV of their top, the valence bands have maxima at the zone-boundary point k = (0.5, 0, −0.5) (one valley, shared by 2 bands), at a point near k = (0.14, 0.38, −0.16) (2 valleys, 0.01 eV lower), at the zone-boundary point k = (0.5, 0, 0) (one valley, shared by 2 bands, 0.03 eV lower), at the zone-boundary point k = (0, 0.5, 0.5) (one valley, 0.05 eV lower) and further off at other points. Here k is in the reciprocal axes of the conventional cell. Near the valence band's top the fit misses one of HSE06's own levels by 32 meV, so a valley there may be only the fit's, and the holes' masses and coefficients may be well off. Valleys with a barrier of under 15 meV between them count as one.", "The highest power factor is sought among the dopings of 10¹⁷ to 10²¹ per cm³ that give the coefficient the carriers' own sign, and leave the Fermi level within 0.5 eV of the gap. At 300, 600 and 900 K it is still rising at one of those limits."]}, "run_times": {"this_property": ["r²SCAN+SOC single point with band energies, 9 runs (20 atoms, 48 k-points): from 8 s (bands at 11 k-points) to 68 s (bands at 63 k-points) on 16 vCPUs, summing to 4.6 min.", "Gaussian-process model of a hybrid's correction to the bands, 3 runs: 3 to 4 s each on 4 vCPUs (AMD EPYC), summing to 10 s.", "HSE06+SOC single point with band energies, 3 runs (20 atoms, 24 k-points, light settings): from 56 s (bands at 9 k-points) to 2.0 min (bands at 12 k-points) on 32 vCPUs, summing to 4.8 min.", "BoltzTraP2, band interpolation and Boltzmann transport (20 atoms, 19 bands, 347 irreducible k-points): 6 s on 4 vCPUs (AMD EPYC).", "BoltzTraP2, band interpolation and search for valleys (20 atoms, 19 bands, 347 irreducible k-points): 3 s on 4 vCPUs (AMD EPYC).", "Together these used 3.8 vCPU-hours."]}}